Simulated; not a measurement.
{"formula": "MoO3", "space_group": "R3c", "property": "relaxed structure and formation energy", "method": {"name": "r²SCAN", "program": "dft", "known_error": "On oxides and halides in our tests, it missed measured formation enthalpies by 0.07 eV per atom and volumes by 1% on average. Its competing phases and elements may have used any of our builds. Put on one zero, their energies agreed within 0.13 meV per atom in nine of ten, but about one magnetic run in fifty ended in another state."}, "notes": ["The hull is built from a list of measured and predicted phases of these elements, in the same method. Most of those were relaxed by a learned potential and then loosely by DFT, which in a few left the potential's cell as it was.", "In our tests the cohesive energies of 22 transition metals missed by 0.4 eV per atom on average, and a compound carries its elements' errors in proportion.", "The formation energy is relative to bcc Mo and O₂ molecules.", "The gap in r²SCAN is typically 20 to 30% too narrow, by our tests."], "values": {"formation_energy_eV_per_atom": -2.055, "energy_above_hull_meV_per_atom": 14, "cohesive_energy_eV_per_atom": 5.59, "band_gap_eV": 2.76, "gap_is_direct": false, "least_direct_gap_eV": 2.81, "density_g_per_cm3": 4.44, "volume_Å3_per_atom": 13.47, "magnetic_order": "none", "dimensions_of_bonding": 3, "is_polar": true, "nearest_neighbours_Å": {"Mo–O": 1.75}, "neighbours": {"Mo": "6 O (3 at 1.75 and 3 at 2.14 Å) [MoO₆ octahedron, uneven bonds, angles 79 to 101°]", "O": "2 Mo at 1.75 and 2.14 Å (152° apart)"}, "shortest_distances_of_other_pairs_Å": {"Mo–Mo": 3.78}, "lowest_mixture_of_other_formulas": [{"formula": "Mo9O26", "space_group": "P2/c", "share_of_atoms": 0.972, "formation_energy_eV_per_atom": -2.093, "structure_is_from": "the Materials Project"}, {"formula": "O2", "space_group": "C2/m", "share_of_atoms": 0.028, "formation_energy_eV_per_atom": -0.028, "structure_is_from": "the Materials Project"}], "energy_above_that_mixture_meV_per_atom": -19}, "measured": ["Measured on MoO3 (orthorhombic alpha-MoO3, Pnma): band gap 3.2 eV.", "Measured on MoO3 (rhombic, Pnma): cohesive energy 5.5367 eV per atom (0 K).", "Measured on MoO3 (orthorhombic, Pnma): cohesive energy 2136 kJ/mol (atomization energy at 0 K).", "Measured on MoO3 (rhombic, Pnma): density 4.7 g/cm³.", "Measured on MoO3 (Pnma): density 4.69 g/cm³ (298 K).", "Measured on MoO3 (Pnma): formation enthalpy -756.1 kJ/mol (298 K).", "Measured on MoO3 (orthorhombic, Pnma): formation enthalpy -745 kJ/mol (298 K).", "Measured on MoO3 (orthorhombic, Pnma): formation enthalpy -745.17 kJ/mol, or -1.9308 eV/atom (298.15 K, combustion calorimetry).", "Measured on MoO3 (orthorhombic alpha-MoO3, Pnma): smallest direct gap 3.2 eV (nanostructure, diffuse reflectance spectroscopy).", "Measured on MoO3 (Pnma): volume 12.69 Å³/atom (diffraction).", "Measured on MoO3 (Pnma): volume 12.68 Å³/atom (diffraction)."], "structure": {"cell": {"a": 5.266, "c": 13.459}, "sites": [["Mo", "6a", 0, 0, 0], ["O", "18b", 0.0002, 0.4286, 0.2747]], "relaxed_in": "r²SCAN", "before_relaxation": {"source": "a calculated one from the Alexandria database", "space_group": "Cc", "cell": {"a": 9.445, "b": 5.428, "c": 5.533, "beta": 124.92}, "sites": [["Mo", "4a", 0, 0.2458, 0], ["O", "4a", 0.0015, 0.4947, 0.7017], ["O", "4a", 0.227, 0.1998, 0.184], ["O", "4a", 0.4518, 0.4966, 0.6636]]}}, "notes_on_the_results": {"notes": ["DFT reaches this structure both by itself and after a learned potential has taken the relaxation's first steps. No distortion of lower symmetry was looked for, except any that an order of spins or orbitals brings, so the crystal may be unstable against one.", "The crystal's relaxation began in space group Cc with 8 atoms in the primitive cell, and ended within 0.03 Å of the higher symmetry of space group R3c.", "Through its 6 O, Mo shares corners with 6 Mo (Mo–O–Mo 152°).", "The crystal lies 14 meV per atom above another structure of this formula, one from the Materials Project in space group P2_1/c. That structure has a formation energy of −2.069 eV per atom and 13.4 Å³ per atom, and is listed with 32 atoms in its primitive cell. On its own mesh of k-points, that structure's gap is 2.0 eV in r²SCAN.", "Another structure of this formula, a measured one (COD 9014987) in space group Pnma, lies 14 meV per atom above the crystal.", "No moments survive from a start with parallel spins.", "The band gap is indirect, from Γ to a point near k = (0.32, 0, 0.3). The least direct gap lies at a point near k = (0, 0.15, 0.21). Here k is in the reciprocal axes of the conventional cell."]}, "run_times": {"relaxation_and_ground_state": ["The learned potential PET-MAD, first guess at the structure, which DFT may not use (8 atoms): 18 s on 4 vCPUs (AMD EPYC).", "r²SCAN single point, 2 runs (8 atoms, spin-polarised): 8 s (72 k-points) and 11 s (96 k-points) on 4 vCPUs.", "r²SCAN relaxation, 2 runs (8 atoms): 9 s (48 k-points, 7 steps) and 11 s (96 k-points, 8 steps) on 4 vCPUs (AMD EPYC).", "r²SCAN relaxation (8 atoms, 7×7×7 k-mesh, 2 steps): 9 s on 16 vCPUs (AMD EPYC).", "r²SCAN single point with band energies, 4 runs (8 atoms, 100 k-points): from 6 s (bands at 6 k-points) to 12 s (bands at 155 k-points) on 4 vCPUs (AMD EPYC), summing to 35 s.", "Together these used 8.5 vCPU-minutes."]}}